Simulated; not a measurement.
{"subject": "Diffusion of one Pt adatom on Si(111), with one F on each top Si atom", "series": ["Adatoms on Si(111), with one F on each top Si atom, in which the adatom changes"], "substrate": "The cell has F₉H₉Si₅₄ and one adatom, in 11.53 × 11.53 Å at 120°, and is 25.6 Å high. The slab was cut from the bulk crystal, with 3 bilayers and an H-capped back. The lowest bilayer and its H are held. Its lattice constants are r²SCAN+rVV10's. The full, ordered layer is an idealised ending. The clean slab was relaxed in each semilocal method, also from one random shake, which found nothing lower by over 0.02 eV.", "method": {"r²SCAN+rVV10": "Plane-wave PAW in the DFT code, with a cutoff of 570 eV (the middle of a smooth one), 2 × 2 k-points centred on Γ, Gaussian smearing of 0.01 eV extrapolated to zero, and a dipole correction. Spin is collinear, with a free moment. Each site and saddle is converged to 0.03 eV/Å on DFT's own forces, and each saddle's DFT curvature along its path is negative or nearly zero, unless a doubt says otherwise. Forces had an SCF tolerance of 1e-6 eV an atom, which is looser than the default. Each energy had the default, and the program's search for lower electronic states.", "rev-vdW-DF2": "Converged in the same way in the same cell, with a cutoff of 510 eV. r²SCAN+rVV10's points didn't give its barriers, so it had a search of its own, from those paths.", "PBEsol": "Converged in the same way in the same cell, with a cutoff of 510 eV. r²SCAN+rVV10's points didn't give its barriers, so it had a search of its own, from those paths.", "HSE06+D3(BJ)": "Single points on r²SCAN+rVV10's structures, at 510 eV, with the search for lower electronic states. D3 has its published weights, under which its coefficients can jump along a path, so the barriers are HSE06's without it. Only each route's highest saddle was repeated.", "search": "The learned potential PET-MAD-S v1.6.0, corrected to this case's 41 r²SCAN+rVV10 points, proposed the structures. From 8 unlike places it found 3 sites and traced 4 paths between sites. Exchange with the surface's atoms isn't covered. Every energy here is DFT's, but which sites a saddle joins, and the stability of each point in other directions, rest on that corrected potential. Two uncorrected potentials also relaxed starts on and between the surface's caps, and gave no new low site. Its last rounds also let routes stop at minima beneath the surface that lie above the lowest site, and those then count among its sites.", "left_out": "The energies have no zero-point or thermal part, and no spin–orbit coupling. The cell is neutral, and the surface has no defects but those named."}, "known_errors": ["Against 87 measured barriers on flat faces, mostly of metals, r²SCAN+rVV10's median error is 26% (0.08 eV), more often too high than too low, which misses our mark of 20%. Between cases that share an adatom or a substrate and differ by over 0.1 eV, it has the right order in 169 of 186 pairs, with a mean error of 47% of the mean difference. The measurements have errors too, and those of different laboratories sometimes differ severalfold. Only 9 of them aren't on metals (Ge(001), Si(001), TiO2(110), graphene), and there the median error is 31% (0.09 eV), or 26% in PBEsol.", "Against 26 measured adsorption energies of metal atoms, nearly all on metals, r²SCAN+rVV10's median error is 26% (0.53 eV; always guessing the measured median gives 15%), and it binds too strongly in 21. That misses our mark of 10%.", "A harder search from other starts, begun on another potential, was made for 19 random cases of this sort (4 slower ones, on the less symmetric faces above all, had not ended, and may do worse). It changed 1 of 18 barriers by over 0.03 eV (+0.12 eV), and 3 more had a value in only one of the searches. Rearranged structures are only met by chance, and it met one over 0.1 eV below the usual search's lowest in 4 of those cases. In one its lowest site was 0.1 eV (3%) lower.", "Thicker or wider slabs of this sort weren't tried with an adatom."], "meanings": "An adsorption energy is from the clean slab and the free atom, and is negative where the atom binds. A barrier for hopping is the highest saddle on the lowest route that was found from the adatom's lowest site to a copy of it, less that site's energy. A structure counts as rearranged, and not as a site, if an atom of the slab has left its place, or if the adatom lies over 2 Å below where it would touch the slab from above (by covalent radii). The capping F isn't counted in that height, so a site may lie between the caps or under them. At a site no such F has come off the slab.", "doubts": ["Some of these results are doubtful; see the notes after them."], "energies_eV": {"barrier for hopping, in the easiest direction": {"r²SCAN+rVV10": 0.546, "rev-vdW-DF2": 0.42, "PBEsol": 0.318, "HSE06": 0.536}, "adsorption energy": {"r²SCAN+rVV10": -5.064, "rev-vdW-DF2": -4.677, "PBEsol": -5.603, "HSE06+D3(BJ)": -4.704}}, "agreement_between_methods": ["The barrier for hopping spans 0.228 eV among these 4 methods, or 50% of their mean size.", "The adsorption energy spans 0.926 eV among these 4 methods, or 18% of their mean size.", "They agree on the sign of each energy that more than one of them gives."], "rates_per_second": {"about": "At 25, 100, 250 and 400 °C, for crossing one copy of that saddle from the site that its barrier counts from, by transition-state theory with no tunnelling or recrossing. Every method takes r²SCAN+rVV10's prefactors, which treat the adatom alone, on a held slab, as a quantum harmonic oscillator. The prefactors haven't been checked against measurements, and an error of 0.1 eV in a barrier changes a rate 49-fold at 25 °C and 5.6-fold at 400 °C.", "hopping, in the easiest direction": {"prefactor": "2.5e12, 2.5e12, 2.5e12, 2.5e12 (from vibrations of 2.1, 3.8 and 3.8 THz at the site, and 3.2 and 3.9 THz across the saddle)", "r²SCAN+rVV10": "1.5e3, 1.1e5, 1.4e7, 2.0e8", "rev-vdW-DF2": "2.0e5, 5.3e6, 2.2e8, 1.8e9", "PBEsol": "1.1e7, 1.3e8, 2.1e9, 1.0e10", "HSE06": "2.2e3, 1.4e5, 1.7e7, 2.4e8", "fastest_over_slowest": "7.1e3, 1.2e3, 1.6e2, 51"}}, "routes_in_r²SCAN+rVV10": {"barrier for hopping, in the easiest direction": "Routes of this height span the whole plane. On the corrected potential one of them has 3 moves, of 1.9, 1.7 and 1.9 Å, and advances by (-3.8, 0.0) Å. It stops at a minimum beneath the surface. "}, "sites_and_saddles_in_r²SCAN+rVV10": {"lowest site": {"nearest_neighbours_A": "3 Si at 2.39, 3 Si at 2.41", "height_over_the_clean_slab's_outermost_atom_A": -1.67, "most_displaced_atom_of_the_slab": "F, by 0.44 Å", "adatom's_Hirshfeld_moment_muB": 0.0, "highest_filled_and_lowest_empty_level_at_the_sampled_k_points_from_the_vacuum_eV": {"r²SCAN+rVV10": [-6.23, -5.67], "HSE06+D3(BJ)": [-6.54, -5.56]}, "atoms_around_the_adatom_A": "Pt 0.00 0.00 0.00; Si -2.06 1.19 0.15; Si 2.06 1.19 0.15; Si 0.00 -2.38 0.15; Si 0.00 2.32 -0.64; Si 2.01 -1.16 -0.64; Si -2.01 -1.16 -0.64; F 0.00 -2.65 1.73; F 2.29 1.32 1.73; F -2.29 1.32 1.73; Si 0.00 2.23 -3.01; Si 1.93 -1.12 -3.01; Si -1.93 -1.12 -3.01; Si 0.00 0.00 -3.79"}, "saddle of the hop": {"energy_over_the_lowest_site_eV": 0.546, "place": "beneath the surface", "nearest_neighbours_A": "1 Si at 2.27, 1 Si at 2.40, 1 Si at 2.65, 1 Si at 2.71, 1 Si at 2.72", "height_over_the_clean_slab's_outermost_atom_A": -3.64, "most_displaced_atom_of_the_slab": "F, by 0.80 Å", "adatom's_Bader_charge_e": -1.2, "adatom's_Hirshfeld_moment_muB": 0.0, "highest_filled_and_lowest_empty_level_at_the_sampled_k_points_from_the_vacuum_eV": {"r²SCAN+rVV10": [-6.74, -5.85], "HSE06+D3(BJ)": [-7.12, -5.79]}, "adatom's_rough_share_of_the_motion_along_the_path": 0.94, "atoms_around_the_adatom_A": "Pt 0.00 0.00 0.00; Si -1.55 0.89 -1.40; Si -1.25 0.72 1.92; Si 0.68 -0.40 2.53; Si 0.53 -2.46 -1.02; Si 2.39 0.77 -1.02; Si -1.43 -1.39 -1.88; Si 0.49 1.94 -1.88; Si 2.42 0.77 1.39; Si 0.55 -2.48 1.39; Si 2.48 -1.43 -1.86; Si -3.32 -0.35 2.17; Si -1.36 3.05 2.17"}, "other site 1, beneath the surface": {"energy_over_the_lowest_site_eV": 0.112, "place": "beneath the surface", "nearest_neighbours_A": "1 Si at 2.29, 1 Si at 2.36, 1 Si at 2.43, 1 Si at 2.51, 1 Si at 2.58", "height_over_the_clean_slab's_outermost_atom_A": -3.22, "most_displaced_atom_of_the_slab": "Si, by 0.94 Å, with its neighbours 1 Si at 2.33, 1 Si at 2.34, 1 Si at 2.35, 1 Pt at 2.36 Å", "adatom's_Hirshfeld_moment_muB": 0.0, "highest_filled_and_lowest_empty_level_at_the_sampled_k_points_from_the_vacuum_eV": {"r²SCAN+rVV10": [-6.57, -5.52]}, "atoms_around_the_adatom_A": "Pt 0.00 0.00 0.00; Si -0.73 1.41 -1.66; Si -0.66 1.38 1.80; Si 1.37 0.25 1.99; Si 1.21 -2.03 0.86; Si -0.74 -0.88 -2.31; Si 1.23 -1.99 -1.50; Si -2.69 0.18 1.92; Si -2.57 -1.96 0.90; Si 3.18 1.33 0.95; Si 1.24 2.48 -2.30; Si -2.63 -1.98 -1.47; Si -0.69 -3.15 1.64; Si 3.12 1.33 -1.44; F 1.74 -0.34 3.43; Si 3.15 -0.87 -2.27; Si -0.70 3.72 1.77"}, "other site 2, beneath the surface": {"energy_over_the_lowest_site_eV": 0.176, "place": "beneath the surface", "nearest_neighbours_A": "3 Si at 2.38, 3 Si at 2.42", "height_over_the_clean_slab's_outermost_atom_A": -4.79, "most_displaced_atom_of_the_slab": "Si, by 0.17 Å", "adatom's_Hirshfeld_moment_muB": 0.0, "highest_filled_and_lowest_empty_level_at_the_sampled_k_points_from_the_vacuum_eV": {"r²SCAN+rVV10": [-6.41, -5.76]}, "atoms_around_the_adatom_A": "Pt 0.00 0.00 0.00; Si 2.05 1.19 0.16; Si 0.00 -2.37 0.16; Si -2.05 1.19 0.16; Si 2.00 -1.16 -0.72; Si 0.00 2.32 -0.72; Si -2.01 -1.16 -0.72; Si 0.00 0.00 3.19; Si 0.00 -2.26 2.52; Si 1.96 1.13 2.52; Si -1.96 1.13 2.52; Si 1.92 -1.11 -3.06; Si 0.00 2.22 -3.06; Si -1.92 -1.11 -3.06; Si 0.00 0.00 -3.84"}}, "in_the_other_searches": {"rev-vdW-DF2": {"lowest site": {"nearest_neighbours_A": "3 Si at 2.39, 3 Si at 2.42", "size_of_the_adatom's_moment_muB": 0.0}, "saddle of the easiest hop": {"nearest_neighbours_A": "1 Si at 2.37, 2 Si at 2.40, 1 Si at 2.44, 1 Si at 2.45, 1 Si at 2.63, 1 Si at 2.83", "size_of_the_adatom's_moment_muB": 0.0}}, "PBEsol": {"lowest site": {"nearest_neighbours_A": "3 Si at 2.39, 3 Si at 2.41", "size_of_the_adatom's_moment_muB": 0.0}, "saddle of the easiest hop": {"nearest_neighbours_A": "1 Si at 2.38, 1 Si at 2.39, 1 Si at 2.48, 1 Si at 2.53, 2 Si at 2.63, 1 Si at 2.66, 1 Si at 2.77, 1 Si at 2.82", "size_of_the_adatom's_moment_muB": 0.0}}}, "clean_surface": {"band_edges_on_a_Γ_centred_3x3_mesh_from_the_vacuum_eV": {"r²SCAN+rVV10": [-6.69, -5.53], "HSE06+D3(BJ)": [-7.07, -5.48]}, "the_same_at_the_k_points_of_the_adatom's_runs,_which_can_miss_the_edges": {"r²SCAN+rVV10": [-6.69, -5.53], "HSE06+D3(BJ)": [-7.07, -5.47]}}, "free_atom": {"moment_muB": {"r²SCAN+rVV10": 2.0, "rev-vdW-DF2": 2.0, "PBEsol": 2.0, "HSE06+D3(BJ)": 2.0}, "has_fractional_occupations_in": ["rev-vdW-DF2", "PBEsol"]}, "notes_on_the_results": {"doubts": ["The search met a structure in which the atom has gone beneath the surface, or displaced or reacted with its atoms, and which is 0.08 eV lower in rev-vdW-DF2. So any barriers are those of a metastable adatom, and the barrier to that structure, which wasn't calculated, may be lower.", "The separate search in rev-vdW-DF2 and PBEsol gave a lower barrier for hopping in the easiest direction. Its saddle isn't quite r²SCAN+rVV10's, so the difference may be a missed path's, and not the functional's.", "At the lowest site the atom lies within the top layers, with six or more of their atoms around it, so it is no ordinary adatom.", "The saddle of the hop lies beneath the surface."]}, "run_times": ["r²SCAN+rVV10 relaxation of a clean slab (72 atoms): 74 s on 16 vCPUs (AMD EPYC).", "search for sites and paths on the learned potential PET-MAD-S v1.6.0 (73 atoms): 227 s on 8 vCPUs (Intel Xeon).", "r²SCAN+rVV10 single points that steer the search in the DFT code, 7 runs (73 atoms): 12 to 28 s each on one H100.", "search for sites and paths on the learned potential PET-MAD-S v1.6.0, corrected to the DFT points so far, 15 runs (73 atoms): 155 to 695 s each on 8 vCPUs (AMD EPYC, Intel Xeon).", "r²SCAN+rVV10 points that settle a minimum, and its search for lower states, in the DFT code, 3 runs (73 atoms): 46 to 63 s each on one H100.", "r²SCAN+rVV10 points that settle a saddle, and its search for lower states, in the DFT code, 5 runs (73 atoms): 36 to 71 s each on one H100.", "search for sites between the caps, on the learned potential PET-MAD-S v1.6.0 (73 atoms): 78 s on 16 vCPUs (AMD EPYC).", "search for sites between the caps, on the learned potential PET-OMat-S v1.0.0 (73 atoms): 43 s on 16 vCPUs (Intel Xeon).", "r²SCAN+rVV10 single point of a clean slab, with the search for lower states, in the DFT code (72 atoms): 52 s on 16 vCPUs (AMD EPYC).", "r²SCAN+rVV10 states of a free atom in the DFT code (1 atoms): 323 s on 8 vCPUs (AMD EPYC).", "r²SCAN+rVV10 single point of a clean slab, for its band edges, in the DFT code (72 atoms): 9 s on one H200.", "r²SCAN+rVV10 single points for the adatom's vibrations in the DFT code, 2 runs (73 atoms): 17 to 21 s each on one H100.", "rev-vdW-DF2 relaxation of a clean slab, 2 runs (72 atoms): 16 to 64 s each on 16 vCPUs (AMD EPYC).", "rev-vdW-DF2 single point of a clean slab, with the search for lower states, in the DFT code (72 atoms): 41 s on 16 vCPUs (AMD EPYC).", "rev-vdW-DF2 states of a free atom in the DFT code (1 atoms): 52 s on 8 vCPUs (AMD EPYC).", "rev-vdW-DF2 points that settle a minimum, and its search for lower states, in the DFT code, 3 runs (73 atoms): 25 to 41 s each on one H100.", "rev-vdW-DF2 points that settle a saddle, and its search for lower states, in the DFT code, 3 runs (73 atoms): 32 to 43 s each on one H100.", "rev-vdW-DF2 single points that steer the search in the DFT code, 6 runs (73 atoms): 11 to 22 s each on one H100.", "PBEsol relaxation of a clean slab, 2 runs (72 atoms): 12 to 57 s each on 16 vCPUs (AMD EPYC).", "PBEsol single point of a clean slab, with the search for lower states, in the DFT code (72 atoms): 44 s on 16 vCPUs (AMD EPYC).", "PBEsol states of a free atom in the DFT code (1 atoms): 22 s on 8 vCPUs (AMD EPYC).", "PBEsol points that settle a minimum, and its search for lower states, in the DFT code, 5 runs (73 atoms): 26 to 42 s each on one H100.", "PBEsol points that settle a saddle, and its search for lower states, in the DFT code, 4 runs (73 atoms): 31 to 51 s each on one H100.", "PBEsol single points that steer the search in the DFT code, 5 runs (73 atoms): 10 to 20 s each on one H100.", "HSE06+D3(BJ) single point of a clean slab, with the search for lower states, in the DFT code (72 atoms): 25 s on one H200.", "HSE06+D3(BJ) states of a free atom in the DFT code (1 atoms): 70 s on 8 vCPUs (AMD EPYC).", "HSE06+D3(BJ) single point of a clean slab, for its band edges, in the DFT code (72 atoms): 13 s on one H200.", "HSE06+D3(BJ) single points, with the search for lower states, in the DFT code (73 atoms): 36 s on one H100."]}